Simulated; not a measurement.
{"formula": "Ca3AsN", "space_group": "Pnma", "property": "point defect", "of": {"defect": "O on As's site"}, "method": {"name": "HSE06 supercell at one k-point, with the atoms held where r²SCAN left them after a search in PBEsol, and corrected for its size", "program": "VASP 6.6.1, with our DFT code for the band gap and the permittivities, and pydefect 0.10.1 for the correction"}, "notes": ["Charges from +1 to −1 were calculated, in a supercell of 60 atoms whose images lie 9.5 Å apart. There, at one mean-value k-point, away from Γ, VASP relaxed eleven defect structures with PBEsol, and then, with r²SCAN, the best at each charge that the defect held. A relaxation stops, often at its first step in the second functional, once it is predicted to gain under 4 meV more in the first or 8 meV in the second, and that gain is counted. One that runs out of steps may have up to 50 meV left. The size correction (after Kumagai and Oba) uses a static permittivity of 23 to 26 by axis.", "Only the nearest neighbours are listed, so longer bonds may be left out.", "The remaining notes are on the crystal's structure and ground state.", "The gap in r²SCAN is typically 20 to 30% too narrow, by our tests."], "structure": {"cell": {"a": 6.699, "b": 9.502, "c": 6.701}, "sites": [["Ca", "4c", 0.0062, 0.25, 0.0396], ["Ca", "8d", 0.2186, 0.0204, 0.7186], ["As", "4c", 0.4834, 0.25, -0.0019], ["N", "4a", 0, 0, 0]], "relaxed_in": "r²SCAN", "starting_structure": "a measured one from the Crystallography Open Database"}, "values": {"host_band_gap_eV": 1.7, "stable_charges": [1, 0, -1], "transition_levels": [{"charges": "+1/0", "above_valence_band_eV": 1.12, "below_conduction_band_eV": 0.58}, {"charges": "0/-1", "above_valence_band_eV": 1.51, "below_conduction_band_eV": 0.19}]}, "ground_state": {"method": "r²SCAN", "program": "our DFT code", "energy_above_hull_meV_per_atom": 0, "magnetic_order": "none"}, "notes_on_the_results": {"notes": ["VASP then ran HSE06 on three of the defect's structures and on the perfect cell, with the atoms held. Those are the states that were stable in r²SCAN or might become so, and the hybrid hasn't tested any other charge. The valence-band top is the perfect cell's highest level, moved by r²SCAN's step from its k-point to the true top, and the gap of 1.7 eV is HSE06's by our DFT code.", "As the Fermi level rises through the gap, the defect's charge goes from +1 to 0, then −1. (+1/0) lies 1.12 eV above the valence-band top and 0.58 eV below the conduction-band bottom. (0/−1) lies 1.51 eV above the valence-band top and 0.19 eV below the conduction-band bottom.", "Counting from the valence-band top, the study from r²SCAN's energies, in the same gap, has (+1/0) at 1.12 eV; (0/−1) at 1.51 eV.", "At a charge of +1, it has 4 Ca at 2.36 to 2.41 Å, where As had 10 Ca at 3.06 to 3.61 Å (of which 6 Ca are now 4.05 to 4.56 Å away), and lies 1.1 Å off the site. At a charge of 0, with one unpaired electron and 39% of the atoms' spin on one O and two Ca, it has 5 Ca at 2.26 to 3.28 Å, where As had 10 Ca at 3.06 to 3.61 Å (of which 6 Ca are now 3.68 to 4.97 Å away), and lies 1.6 Å off the site. At a charge of −1, it has 5 Ca at 2.20 to 3.38 Å, where As had 10 Ca at 3.06 to 3.61 Å (of which 6 Ca are now 3.66 to 5.07 Å away), and lies 1.8 Å off the site."], "on_the_method": {"known_error": "Twenty donors' levels were 0.13 eV from measured ones on average, but the eight deeper than 0.1 eV were 0.3 off and the worst 1.2."}}, "run_times": {"this_property": ["Our DFT code, r²SCAN single point (20 atoms, 24 k-points): 12 s on 4 vCPUs (Intel Xeon).", "Our DFT code, HSE06 single point (20 atoms, 32 k-points): 69 s on 32 vCPUs (Intel Xeon).", "Our DFT code, r²SCAN single point with band energies (20 atoms, 54 k-points, bands at 4 k-points): 23 s on 4 vCPUs (Intel Xeon).", "Our DFT code, r²SCAN DFPT Γ-point phonons, permittivity and Born charges with their ground state (20 atoms, 72 k-points, further k-points of its own for the field's response): 3.4 min on 16 vCPUs (AMD EPYC).", "pydefect, finite-size charge corrections, 12 runs: 2 to 3 s each on 4 vCPUs (AMD EPYC), summing to 29 s.", "Its runs, timed or not, include those on the perfect crystal, and the semilocal search for the defect's structures."]}}